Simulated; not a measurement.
{"formula": "Tb6OsI10", "space_group": "P-1", "property": "electronic permittivity and Born charges", "method": {"name": "HSE06 perturbation theory, with the ions held, on the structure from r²SCAN+rVV10, in its magnetic order", "program": "our DFT code", "known_error": "In our tests of HSE06 on 15 magnetic insulators, beside four in which it gave no value or didn't finish, the electronic permittivity was typically 6% from the measured one, and no crystal's mean error was much over 10%, except in two compounds of Eu, whose values were 20 and 51% too high, but no tested crystal had 4f in the core or had a moment on a 4d or 5d metal."}, "notes": ["The structure's stability wasn't tested in HSE06.", "The values leave out spin–orbit coupling.", "The remaining notes are on the crystal's structure and ground state.", "Tb is calculated as trivalent, with its 4f electrons held in the core, so their moment and levels are left out. Its PAW file is pslibrary's, regenerated with an added f projector that was set by agreement with VASP.", "The ground state leaves out spin–orbit coupling, which may narrow or close its gap.", "r²SCAN+rVV10 can choose the wrong magnetic order, or give one to a crystal that really has none."], "caution": "Some of these results are doubtful; see the notes after them.", "values": {"electronic_permittivity": null, "refractive_index": null, "principal_refractive_indices": null, "birefringence": null, "reflectance_below_the_gap": null, "electronic_polarisability_Å3_per_formula_unit": null, "electronic_permittivity_tensor": null, "born_charges_e": null}, "structure": {"cell": {"a": 7.635, "b": 9.559, "c": 9.576, "alpha": 107.63, "beta": 97.19, "gamma": 105.31}, "sites": [["Tb", "2i", 0.0292, 0.7147, 0.9153], ["Tb", "2i", 0.1136, 0.039, 0.7586], ["Tb", "2i", 0.3625, 0.1312, 0.1721], ["Os", "1a", 0, 0, 0], ["I", "2i", 0.0885, 0.3709, 0.8149], ["I", "2i", 0.2028, 0.7302, 0.6403], ["I", "2i", 0.2695, 0.09, 0.4654], ["I", "2i", 0.3633, 0.4623, 0.2771], ["I", "2i", 0.4525, 0.8112, 0.094]], "relaxed_in": "r²SCAN+rVV10", "starting_structure": "a calculated one from the Materials Project"}, "ground_state": {"method": "r²SCAN+rVV10", "program": "our DFT code", "energy_above_hull_meV_per_atom": 0, "magnetic_order_without_4f_moments": "ferromagnetic", "kind_of_order_is_decided_in_this_method": false}, "notes_on_the_results": {"notes": ["The numbers that follow are only as calculated, and are too unsure to count as results. The response to a field didn't converge with the k-points of our usual mesh, and a run on a finer one gave no result.", "Electronic permittivity ε∞, with the ions held: principal values of 5.26, 5.85 and 5.93, with a mean of 5.68. Well below the gap and above the vibrations, the mean gives a refractive index of 2.383, and the birefringence is 0.142.", "Born charges in e, as means over directions, with their range over an element's sites: Tb +2.78 to +2.94, Os −4.76, I −1.38 to −1.09.", "Where the gap without exact exchange is narrow or closed, as it is here, HSE06's electronic permittivity can be far off.", "The remaining notes are on the crystal's structure and ground state.", "The magnetic order is undecided, since a rougher run with opposed spins, which are slight within the atomic spheres, ended near or below parallel spins and wasn't followed up.", "A further run in VASP shows that spin–orbit coupling may open, close or invert a gap in the ground state.", "In r²SCAN+rVV10, a gap as narrow as this crystal's is often half the real one, or less."]}, "run_times": {"this_property": ["Our DFT code, HSE06 single point (17 atoms, 18 k-points, spin-polarised): 23 min on 16 vCPUs (Intel Xeon).", "Our DFT code, HSE06 DFPT permittivity and Born charges with their ground state (17 atoms, 18 k-points, spin-polarised): 2.0 h on 32 vCPUs (Intel Xeon).", "Our DFT code, PBEsol+U single point (17 atoms, 18 k-points, spin-polarised): 85 s on 4 vCPUs (Intel Xeon).", "Our DFT code, PBEsol+U single point (17 atoms, 175 k-points, spin-polarised): 6.2 min on 16 vCPUs (Intel Xeon).", "Our DFT code, PBEsol+U single point with band energies, 3 runs (17 atoms, 175 k-points, spin-polarised): from 3.0 min (bands at 45 k-points) to 24 min (bands at 238 k-points) on 16 vCPUs (Intel Xeon), summing to 38 min.", "Our DFT code, HSE06 DFPT permittivity and Born charges with their ground state, unfinished (17 atoms, 60 k-points, spin-polarised): 19 h on 32 vCPUs (Intel Xeon).", "Together these used 696 vCPU-hours."]}}